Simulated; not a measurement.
{"defect": "C in place of O", "place": "in the electrode's outer plane at interface 1", "stack": "orthorhombic Hf₀.₅Zr₀.₅O₂ between W(001) electrodes with 6.0 more O per nm²", "series": ["C in place of O, in a stack of orthorhombic Hf₀.₅Zr₀.₅O₂ between W(001) electrodes with 6.0 more O per nm², by its depth", "Impurities in place of O at interface 1, in a stack of orthorhombic Hf₀.₅Zr₀.₅O₂ between W(001) electrodes with 6.0 more O per nm², by the element", "C in place of O at the interface, for orthorhombic Hf₀.₅Zr₀.₅O₂ between electrodes, by the electrode"], "model": "The clean cell has 274 atoms and an area of 133 Å², with sides of 11.4 and 11.7 Å. It repeats the electrode and the oxide with no vacuum, so it's a shorted capacitor with two interfaces, whose outer planes of metal are 18.6 Å apart. The electrode is 6 atomic planes of bcc W(001). It's strained by +3.0% and −1.2% in the plane, to fit the oxide, which has r²SCAN's lattice. The oxide has 8 O atoms beyond its formula for each interface. Its interior is polarised across the layers, from interface 2 towards interface 1, and its planes of Hf and Zr alternate. From interface 1 to 2, its planes of 10 cations have 18, 20, 20, 20, 20, 20 and 18 O atoms before, between and after them. The learned potential PET-MAD annealed its faces from 2200 K, with springs that kept the electrode whole and the layers from mixing. r²SCAN took the lowest of 3 such stacks, tried 14 local disturbances on it (none of the last round lowered it by over 0.06 eV), and relaxed its atoms and period. It is one model, and a real interface has many structures. ", "method": "Plane-wave PAW DFT, with waves that fade out about a cutoff of 510 eV and end at 561, a shifted 2×2×1 k-mesh and 0.2 eV of Gaussian smearing, extrapolated to none. The meta-GGA r²SCAN relaxed all the atoms. The screened hybrid HSE06, the meta-GGA LAK and the GGA PBEsol are single points on its structures. Each functional's last run had a search for lower electronic states, and a free spin unless a note says otherwise. A hybrid gives the oxide the widest gap of these, and is the least suited to the metal. The learned potential PET-MAD relaxed 11 starts at this site. r²SCAN relaxed 3 of the resulting forms. Before r²SCAN's lowest form was chosen, another learned potential relaxed 64 distortions of the best so far, and r²SCAN relaxed 1 of the new forms that it gave. The lattice is the clean stack's. Every formation energy includes r²SCAN's step to a 4×4×1 mesh, which is −0.01 eV. The oxide's band edges are its bulk's in the same functional, lined up by the potential at its inner atoms. The cell is neutral, so any charge on the defect comes from the electrodes, whose Fermi level sets it. Every value is for this cell's 7.5 × 10¹³ defects per cm², with no correction to a lone defect. Inside the oxide that density favours smaller charges, lowers a positive defect's levels and raises a negative one's. No value has vibrations or temperature.", "known_errors": "Against 10 measured barriers for electrons, in stacks with stoichiometric interfaces, HSE06 was 1.34 eV off on average (42% of their size), mostly too low. That failed our check, as it did no better between like cases than predicting no change. Against 8 measured barriers for electrons, in stacks with oxidised interfaces, HSE06 was 0.80 eV off on average (25% of their size), mostly too low. That failed our check, as it did no better between like cases than predicting no change. A defect's shift of the barrier had the measured sign in 9 of 9 cases in HSE06, as a median over sites, though 7 of those medians were under 0.1 eV. No formation energy or size of a shift was checked. Where this model's barriers differ from a real gate's, a defect inside the oxide can take another charge there, and its energy differs by about its charge times that. In r²SCAN, doubling the cell's area (at one k-point) lowered the formation energies of charged defects inside the oxide by 0.07 to 0.21 eV in HfO₂ (four cases, averaging 3.5% of their mean size) and by 0.4 to 0.5 eV in SiO₂ (three, 23%). It moved two in amorphous Al₂O₃ by −0.1 and +0.7 eV, the second of which had rebuilt the small cell's glass, and two at an interface by up to 0.06 eV. A harder search, from other random starts, agreed within 0.02 eV in 22 of 23 sampled cases, and lowered one O vacancy in a glass by 1.4 eV (23%). Both used only PET-MAD. Further starts from another learned potential lowered 5 of 50 cases by over 0.1 eV, by a median of 0.4 eV (19%) and up to 4.8, and the method says whether this case had those. No search annealed, so a lower form can still be missed, above all in a glass.", "conventions": "A formation energy exchanges atoms with graphite and O₂ molecules. A solid element has its r²SCAN structure and no spin. Edges and peaks count from the Fermi level, and the near atoms' places from the defect, with z rising through the oxide from interface 1 to 2. The barrier runs from the Fermi level to the oxide's conduction edge. The bands' shift fades towards a far electrode because the two are shorted. The barrier's shift follows that of the bands back to the nearer interface, and a positive one raises the electrode's effective work function.", "the_site_in_the_clean_stack_in_r²SCAN": [{"atom": "O83", "bonds_angstrom": ["Zr 2.04", "Zr 2.05", "W 2.13"], "bader_charge": -1.27}], "electron_barrier_of_the_clean_interface_eV": {"HSE06": 1.6, "LAK": 1.27, "r²SCAN": 1.24, "PBEsol": 1.06}, "agreement_of_the_functionals": {"formation_energy": "the same sign in all, with a spread of 0.77 eV, or 18% of its mean size", "shift_of_the_barrier": "the same sign in all, with a spread of 0.07 eV, or 33% of its mean size"}, "relaxed_structure": {"r²SCAN": {"bonds_angstrom": {"C275": {"W67": 1.92, "W71": 1.93, "W56": 2.16, "W55": 2.17}}, "new_bonds_between_host_atoms_angstrom": {"Zr95–O114": 2.55}, "broken_bonds_angstrom": {"W67–W71": 3.84, "W74–O85": 3.32}, "largest_move_of_a_host_atom_angstrom": {"within 5 Å": 0.6, "beyond": 0.27}, "near_atoms_angstrom": {"C275": [0.0, 0.0, 0.0], "W67": [1.13, 1.53, 0.28], "W71": [-0.95, -1.68, 0.03], "W56": [-1.33, 0.87, -1.46], "W55": [1.3, -0.85, -1.51], "O265": [-0.53, 2.21, 1.47], "O262": [-1.89, -1.49, 1.75], "O84": [0.45, -2.59, 1.62], "O85": [1.89, 1.83, 2.11], "Zr94": [-0.36, -1.39, 3.12], "W41": [0.88, 1.36, -3.1], "W68": [-1.55, 3.14, 0.04], "W45": [-0.96, -1.35, -3.13], "W77": [3.54, -0.27, -0.05], "W70": [1.51, -3.22, -0.08], "W72": [-3.65, 0.37, -0.06], "O261": [3.1, -1.35, 1.68]}}}, "other_minima_without_the_electronic_search": {"r²SCAN": [{"eV_higher": 0.14, "bonded_to": "five W"}]}, "electrons": {"HSE06": {"oxide_edges_nearest_the_defect_in_the_clean_stack_eV": {"valence": -3.97, "conduction": 1.6}, "bader_charges": {"C275": -1.47, "W67": 1.17, "W71": 1.04, "W56": 0.3, "W55": 0.27}, "their_changes_from_the_clean_stack": {"W67": 0.11, "W71": 0.46, "W56": 0.29, "W55": 0.32}, "spin_on_the_near_atoms_muB": 0.0, "shift_of_the_oxide's_bands_eV_by_distance_from_that_interface": {"4 Å": -0.21, "7 Å": -0.18, "9 Å": -0.15, "12 Å": -0.11, "15 Å": -0.09}}, "LAK": {"oxide_edges_nearest_the_defect_in_the_clean_stack_eV": {"valence": -3.31, "conduction": 1.27}, "bader_charges": {"C275": -1.57, "W67": 1.2, "W71": 1.07, "W56": 0.34, "W55": 0.31}, "their_changes_from_the_clean_stack": {"W67": 0.13, "W71": 0.5, "W56": 0.32, "W55": 0.34}, "spin_on_the_near_atoms_muB": 0.12, "shift_of_the_oxide's_bands_eV_by_distance_from_that_interface": {"4 Å": -0.21, "7 Å": -0.17, "9 Å": -0.15, "12 Å": -0.11, "15 Å": -0.09}}, "r²SCAN": {"oxide_edges_nearest_the_defect_in_the_clean_stack_eV": {"valence": -3.21, "conduction": 1.24}, "bader_charges": {"C275": -1.45, "W67": 1.16, "W71": 1.03, "W56": 0.3, "W55": 0.27}, "their_changes_from_the_clean_stack": {"W67": 0.12, "W71": 0.46, "W56": 0.29, "W55": 0.31}, "spin_on_the_near_atoms_muB": 0.0, "shift_of_the_oxide's_bands_eV_by_distance_from_that_interface": {"4 Å": -0.19, "7 Å": -0.16, "9 Å": -0.14, "12 Å": -0.1, "15 Å": -0.08}}, "PBEsol": {"oxide_edges_nearest_the_defect_in_the_clean_stack_eV": {"valence": -2.81, "conduction": 1.06}, "bader_charges": {"C275": -1.35, "W67": 1.11, "W71": 0.99, "W56": 0.28, "W55": 0.25}, "their_changes_from_the_clean_stack": {"W67": 0.11, "W71": 0.42, "W56": 0.29, "W55": 0.3}, "spin_on_the_near_atoms_muB": 0.0, "shift_of_the_oxide's_bands_eV_by_distance_from_that_interface": {"4 Å": -0.16, "7 Å": -0.13, "9 Å": -0.12, "12 Å": -0.08, "15 Å": -0.07}}}, "run_times": ["search of the defect's forms with the learned potential PET-MAD (274 atoms): 254 s on 16 vCPUs (Intel Xeon).", "relaxation with r²SCAN, 6 runs (274 atoms): 97 to 1,039 s each on 32 vCPUs (AMD EPYC, Intel Xeon).", "single point with r²SCAN, 4 runs (274 atoms): 319 to 1,077 s each on 32 vCPUs (AMD EPYC).", "relaxations with a learned potential, and not DFT (274 atoms): 12 s on one shared H100.", "single point with HSE06 (274 atoms): 322 s on one H200.", "single point with HSE06 (274 atoms): 355 s on one H100.", "single point with LAK, 2 runs (274 atoms): 4,591 to 7,687 s each on 32 vCPUs (AMD EPYC, Intel Xeon).", "single point with PBEsol, 2 runs (274 atoms): 509 to 620 s each on 32 vCPUs (AMD EPYC)."]}